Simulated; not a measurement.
{"formula": "Rb2TiI4Br2", "space_group": "C2/m", "property": "spin–orbit splittings at the band edges", "method": {"name": "r²SCAN with spin–orbit coupling", "program": "dft", "known_error": "In our tests on 11 semiconductors with no atom heavier than tellurium, r²SCAN's split-off energies were typically 5% under the measured ones (in Carrier and Wei, arXiv:cond-mat/0403409), while its gaps are usually too narrow, and its spin splittings have had only one test against measurement (Sakano et al., arXiv:1205.3005)."}, "notes": ["The bands, and so the gap, were made self-consistent with spin–orbit coupling, with no atom moved.", "The crystal has an inversion, which with time reversal keeps every level twofold, so no band's spins are split.", "Coordinates of k are in the reciprocal axes of the conventional cell.", "The remaining notes are on the crystal's structure and ground state.", "The gap of a halide in r²SCAN+rVV10 is typically 25 to 35% too narrow, by our tests.", "With spin–orbit coupling a gap in r²SCAN+rVV10 is usually too narrow, so it needn't be nearer the real one than the gap without."], "values": {"r²SCAN_gap_without_the_coupling_eV": 1.16, "r²SCAN_gap_with_the_coupling_eV": 1.05, "valence_top_at": "Γ", "conduction_bottom_at": "zone-boundary point k = (1, 0, −0.5)", "valence_spin_splitting_meV": 0, "valence_spin_splitting_coefficient_α_eV_Å": 0, "conduction_spin_splitting_meV": 0, "conduction_spin_splitting_coefficient_α_eV_Å": 0}, "structure": {"cell": {"a": 12.873, "b": 7.915, "c": 6.491, "beta": 96.91}, "sites": [["Rb", "4i", 0.3451, 0, 0.7136], ["Ti", "2a", 0, 0, 0], ["I", "8j", 0.1008, 0.248, 0.7954], ["Br", "4i", 0.1465, 0, 0.2832]], "relaxed_in": "r²SCAN+rVV10", "starting_structure": "a calculated one from the Alexandria database"}, "ground_state": {"method": "r²SCAN+rVV10", "program": "dft", "energy_above_hull_meV_per_atom": 22, "magnetic_order": "none"}, "notes_on_the_results": {"notes": ["Without the coupling, neither edge is a threefold level that lies clear of the other bands, so no split-off energy is given."]}, "run_times": {"this_property": ["r²SCAN single point, 2 runs (9 atoms): 9 s (30 k-points) and 22 s (135 k-points) on 4 vCPUs (Intel Xeon).", "r²SCAN single point with band energies (9 atoms, 30 k-points, bands at 77 k-points): 6 s on 16 vCPUs (AMD EPYC).", "r²SCAN single point with band energies, 2 runs (9 atoms, 30 k-points): 18 s (bands at 30 k-points) and 22 s (bands at 45 k-points) on 4 vCPUs (Intel Xeon).", "r²SCAN+SOC single point with band energies (9 atoms, 30 k-points, with a search for the band edges over many further k-points): 24 s on 16 vCPUs (Intel Xeon).", "Together these used 13 vCPU-minutes."]}}